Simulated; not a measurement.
{"series": "Capture at the (-1/-2) level of defects on a site of Al in zinc-blende AlAs", "what_changes": "the atom that is put in", "about": "These values are gathered from the members' own records, and the series may have further members that aren't given here. A pair of members is compared in the methods that have both. The methods disagree on it if two put it in opposite orders, each by more than any stated margin, and it's otherwise too close to tell if one is within that margin. Signs are counted likewise. A percentage is null where the mean size is within the margin. Agreement between methods doesn't show that they're right.", "quantities": [{"quantity": "the level above the valence band, in eV", "methods_and_checks": ["DFT, in supercells of 120 to 224 sites, with the screened hybrid HSE06, r²SCAN with 1/ε∞ of exact exchange (DD-r²SCAN), the middle-range hybrid HISS and plain r²SCAN. Each has its own band edges and its own curves, along the line between the two charges' minima. A small v is a vacancy. HSE06's levels passed their lab check, missing 55 measured ones, mostly in Si, Ge and GaN, by 0.13 eV on average (10% of the gap), while HISS's and r²SCAN's failed it. HSE06's differences within a host missed by 0.14 eV, nearly their own mean size, its only three in oxides were about 0.4 eV too shallow, and no gate oxide or silicon nitride was checked."], "members": [{"member": "v_Al", "note": "Its own record has further notes.", "HSE06": 1.04, "DD-r²SCAN": 1.17, "HISS": 1.29}, {"member": "Ni_Al", "HSE06": 1.92, "DD-r²SCAN": 2.17, "HISS": 2.12, "r²SCAN": 1.76}, {"member": "Cu_Al", "HSE06": 1.04, "HISS": 1.17, "r²SCAN": 0.95}]}, {"quantity": "the mean of the two charges' relaxation energies, in eV", "methods_and_checks": ["DFT, in supercells of 120 to 224 sites, with the screened hybrid HSE06, r²SCAN with 1/ε∞ of exact exchange (DD-r²SCAN), the middle-range hybrid HISS and plain r²SCAN. Each has its own band edges and its own curves, along the line between the two charges' minima. A small v is a vacancy. These missed their lab check: 20 in HSE06, mostly in GaN, were too large by 0.17 eV on average (53% of their mean), as an offset and not a factor, though changes within a host were good to 28%."], "members": [{"member": "v_Al", "note": "Its own record has further notes.", "HSE06": 0.28, "DD-r²SCAN": 0.29, "HISS": 0.36, "r²SCAN": 0.19}, {"member": "Ni_Al", "HSE06": 0.14, "DD-r²SCAN": 0.15, "HISS": 0.14, "r²SCAN": 0.14}, {"member": "Cu_Al", "HSE06": 0.15, "DD-r²SCAN": 0.15, "HISS": 0.17, "r²SCAN": 0.13}], "agreement": {"margin": 0.03, "all methods": {"on_each_member's_sign": {"agree": 3, "disagree": 0}, "on_each_pair's_order": {"agree": 2, "disagree": 0, "too_close_to_tell": 1}}, "DD-r²SCAN against HSE06": {"on_each_member's_sign": {"agree": 3, "disagree": 0}, "on_each_pair's_order": {"agree": 2, "disagree": 0, "too_close_to_tell": 1}, "mean_difference": 0.00667, "mean_absolute_difference_as_percent_of_the_mean_size": 3.5, "mean_absolute_difference_in_changes_between_members_as_percent_of_their_mean_size": 7.1}, "HISS against HSE06": {"on_each_member's_sign": {"agree": 3, "disagree": 0}, "on_each_pair's_order": {"agree": 2, "disagree": 0, "too_close_to_tell": 1}, "mean_difference": 0.0333, "mean_absolute_difference_as_percent_of_the_mean_size": 17.5, "mean_absolute_difference_in_changes_between_members_as_percent_of_their_mean_size": 57.1}, "r²SCAN against HSE06": {"on_each_member's_sign": {"agree": 3, "disagree": 0}, "on_each_pair's_order": {"agree": 2, "disagree": 0, "too_close_to_tell": 1}, "mean_difference": -0.0367, "mean_absolute_difference_as_percent_of_the_mean_size": 19.3, "mean_absolute_difference_in_changes_between_members_as_percent_of_their_mean_size": 64.3}}}, {"quantity": "the classical barrier to capturing an electron, in eV, where the level is in the gap and the curves give one under 2.5", "methods_and_checks": ["DFT, in supercells of 120 to 224 sites, with the screened hybrid HSE06, r²SCAN with 1/ε∞ of exact exchange (DD-r²SCAN), the middle-range hybrid HISS and plain r²SCAN. Each has its own band edges and its own curves, along the line between the two charges' minima. A small v is a vacancy. These missed their lab check: half of 16 in HSE06 were 0.12 to 2.3 eV where the measured activation energy is under 0.09, so a high one doesn't show that the real capture is slow."], "members": [{"member": "v_Al", "note": "Its own record has further notes. HSE06's is 0.5 to 1.2, by where the extension begins. HISS's rests on an extended curve. In HSE06 the range of the electron's barrier includes an extension from a point at which two orbitals seem to mix, which tends to be too high."}, {"member": "Ni_Al", "HSE06": 0.0, "DD-r²SCAN": 0.0, "HISS": 0.03, "r²SCAN": 0.01}, {"member": "Cu_Al"}]}, {"quantity": "the classical barrier to capturing a hole, in eV, where the level is in the gap and the curves give one under 2.5", "methods_and_checks": ["DFT, in supercells of 120 to 224 sites, with the screened hybrid HSE06, r²SCAN with 1/ε∞ of exact exchange (DD-r²SCAN), the middle-range hybrid HISS and plain r²SCAN. Each has its own band edges and its own curves, along the line between the two charges' minima. A small v is a vacancy. These missed their lab check: half of 16 in HSE06 were 0.12 to 2.3 eV where the measured activation energy is under 0.09, so a high one doesn't show that the real capture is slow."], "members": [{"member": "v_Al", "note": "Its own record has further notes. HSE06's, DD-r²SCAN's and HISS's rest on an extended curve."}, {"member": "Ni_Al", "note": "HSE06's is over 2.5."}, {"member": "Cu_Al", "note": "HSE06's, DD-r²SCAN's, HISS's and r²SCAN's rest on an extended curve."}]}]}